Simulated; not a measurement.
{"formula": "FeTiO3", "space_group": "R-3", "property": "a calculation that gave no result", "of": "the paramagnet's gap, local moment and mass enhancement, from its frontier d bands alone", "method": {"name": "DMFT on the frontier bands, starting from the crystal as relaxed in r²SCAN", "program": "Quantum ESPRESSO 7.5", "settings": {"bands": "r2scan", "kelvin": 600}, "in_general": "Dynamical mean-field theory, by quantum Monte Carlo without magnetic order, on only the r²SCAN d bands at the Fermi level, which must stand apart. U and J come from the constrained RPA, raised by 15% (PBEsol's by 30%) where only some d orbitals count. Only density–density terms are kept. Correlations between atoms, spin–orbit coupling and other bands, which may narrow a gap, are left out. Quantum ESPRESSO gives the bands, our DFT code U and J, w2dynamics the impurity's solution, and TRIQS the lattice sums. Our own scripts choose the bands, run the loop, fit the self-energy, and derive gaps, masses and γ."}, "notes": ["Its times may leave out other runs that it had begun."], "structure": {"cell": {"a": 5.084, "c": 13.755}, "sites": [["Fe", "6c", 0, 0, 0.1491], ["Ti", "6c", 0, 0, 0.3503], ["O", "18f", 0.0136, 0.363, 0.9198]], "relaxed_in": "r²SCAN", "starting_structure": "a measured one from the Crystallography Open Database"}, "notes_on_the_results": {"notes": ["In r²SCAN without spin, more than one kind of site has d states on both sides of the Fermi level (Fe and Ti), and this method takes only one."]}, "run_times": {"this_calculation": ["Quantum ESPRESSO, r²SCAN ground state and orbital-projected bands (10 atoms): 4.7 min on 16 vCPUs (AMD EPYC)."]}}